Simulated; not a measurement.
{"formula": "Ca3Ag2Sn", "space_group": "P-3m1", "property": "electric field gradients and quadrupole couplings", "method": {"name": "r²SCAN", "program": "dft", "known_error": "In our tests on 74 crystals, 83 quadrupole couplings of various elements lay typically 10% from the measured ones, and within 25% four times in five, though small ones can be far off."}, "notes": ["The gradients are for atoms at rest. Vzz is the tensor's principal value of largest size. A coupling is the size of eQVzz/h, for the isotope's tabulated quadrupole moment Q (Stone, IAEA, INDC(NDS)-0833, 2021). A site's number counts its element's sites in the structure's order.", "Spin–orbit coupling is left out, which can move the gradients at and beside Sn. In our tests it moved some heavy elements' by next to nothing, and Bi's in Bi₂Se₃ by over half."], "caution": "Some of these results are doubtful; see the notes after them.", "structure": {"cell": {"a": 5.269, "c": 12.967}, "sites": [["Ca", "2c", 0, 0, 0.247], ["Ca", "2d", "1/3", "2/3", 0.0802], ["Ca", "2d", "1/3", "2/3", 0.5813], ["Ag", "1a", 0, 0, 0], ["Ag", "1b", 0, 0, 0.5], ["Ag", "2d", "1/3", "2/3", 0.8335], ["Sn", "2d", "1/3", "2/3", 0.3282]], "relaxed_in": "r²SCAN", "starting_structure": "a calculated one from the Alexandria database"}, "values": {"sites": {"Ca1": {"Vzz_1e21_V_per_m2": 0.95, "asymmetry": 0.0, "Vzz_axis": "along c (towards a neighbouring Ag)", "isotope": "43Ca", "quadrupole_coupling_size_MHz": 0.937, "highest_NQR_line_MHz": 0.201}, "Ca2": {"Vzz_1e21_V_per_m2": -1.51, "asymmetry": 0.0, "Vzz_axis": "along c (along its bonds to Ag and Sn)", "isotope": "43Ca", "quadrupole_coupling_size_MHz": 1.49, "highest_NQR_line_MHz": 0.319}, "Ca3": {"Vzz_1e21_V_per_m2": 0.15, "asymmetry": 0.0, "Vzz_axis": "along c (along its bonds to Ag and Sn)", "isotope": "43Ca", "quadrupole_coupling_size_MHz": 0.15, "highest_NQR_line_MHz": 0.032}, "Ag1": {"Vzz_1e21_V_per_m2": null}, "Ag2": {"Vzz_1e21_V_per_m2": -0.34, "asymmetry": 0.0}, "Ag3": {"Vzz_1e21_V_per_m2": -1.3, "asymmetry": 0.0}, "Sn": {"Vzz_1e21_V_per_m2": null}}}, "ground_state": {"method": "r²SCAN", "program": "dft", "energy_above_hull_meV_per_atom": 38, "magnetic_order": "none"}, "notes_on_the_results": {"notes": ["In 10²¹ V/m², Vzz comes out as −0.1 (asymmetry 0.00) at Ag1 and −0.18 (asymmetry 0.00) at Sn. That isn't given as a value, since it changes much with the k-points.", "At Ag2 and Ag3, a coarser mesh of k-points may change the gradient by up to a quarter, or by 0.04 × 10²¹ V/m² where it is small."]}, "run_times": {"this_property": ["r²SCAN single point with electric field gradients, 2 runs (12 atoms): 10 s (400 k-points) and 15 s (576 k-points) on 16 vCPUs (AMD EPYC)."]}}